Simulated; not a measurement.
{"formula": "Rb6AuH2Cl3", "space_group": "C2/m", "property": "spin–orbit splittings at the band edges", "method": {"name": "r²SCAN with spin–orbit coupling", "program": "dft", "known_error": "In our tests on 11 semiconductors with no atom heavier than tellurium, r²SCAN's split-off energies were typically 5% under the measured ones (in Carrier and Wei, arXiv:cond-mat/0403409), while its gaps are usually too narrow, and its spin splittings have had only one test against measurement (Sakano et al., arXiv:1205.3005)."}, "notes": ["The bands, and so the gap, were made self-consistent with spin–orbit coupling, with no atom moved.", "The crystal has an inversion, which with time reversal keeps every level twofold, so no band's spins are split.", "The ground state's gap with the coupling is from another run, whose band edges were sought in another way.", "Coordinates of k are in the reciprocal axes of the conventional cell.", "The remaining notes are on the crystal's structure and ground state.", "In our tests on compounds of Rh, Ir, Pd, Pt or Au with oxygen or a halogen, the gap in r²SCAN+rVV10 was typically 30 to 50% narrower than HSE06's, which may itself be too wide."], "values": {"r²SCAN_gap_without_the_coupling_eV": 3.25, "r²SCAN_gap_with_the_coupling_eV": 3.13, "valence_top_at": "near k = (1, 0.37, −0.04)", "conduction_bottom_at": "zone-boundary point k = (0.5, 0.5, −0.5)", "valence_spin_splitting_meV": 0, "valence_spin_splitting_coefficient_α_eV_Å": 0, "conduction_spin_splitting_meV": 0, "conduction_spin_splitting_coefficient_α_eV_Å": 0}, "structure": {"cell": {"a": 19.87, "b": 4.55, "c": 9.191, "beta": 103.46}, "sites": [["Rb", "4i", 0.1716, 0, 0.0988], ["Rb", "4i", 0.1712, 0, 0.5736], ["Rb", "4i", 0.4924, 0, 0.7355], ["Au", "2a", 0, 0, 0], ["H", "4i", 0.3294, 0, 0.6599], ["Cl", "2c", 0, 0, 0.5], ["Cl", "4i", 0.3372, 0, 0.1694]], "relaxed_in": "r²SCAN+rVV10", "starting_structure": "a calculated one from the Alexandria database"}, "ground_state": {"method": "r²SCAN+rVV10", "program": "dft", "energy_above_hull_meV_per_atom": 44, "magnetic_order": "none"}, "notes_on_the_results": {"notes": ["Without the coupling, neither edge is a threefold level that lies clear of the other bands, so no split-off energy is given."]}, "run_times": {"this_property": ["r²SCAN single point, 2 runs (12 atoms): 15 s (24 k-points) and 28 s (96 k-points) on 4 vCPUs (Intel Xeon).", "r²SCAN single point with band energies, 2 runs (12 atoms, 24 k-points): 8 s (bands at 48 k-points) and 17 s (bands at 75 k-points) on 16 vCPUs (Intel Xeon).", "r²SCAN single point with band energies (12 atoms, 24 k-points, bands at 15 k-points): 16 s on 4 vCPUs (Intel Xeon).", "r²SCAN+SOC single point with band energies (12 atoms, 24 k-points, with a search for the band edges over many further k-points): 16 s on 16 vCPUs (Intel Xeon).", "Together these used 15 vCPU-minutes."]}}